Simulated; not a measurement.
{"formula": "CaUO2(SeO3)2", "space_group": "P-1", "property": "electric field gradients and quadrupole couplings", "method": {"name": "r²SCAN", "program": "dft", "known_error": "In our tests on 74 crystals, 83 quadrupole couplings of various elements lay typically 10% from the measured ones, and within 25% four times in five, though small ones can be far off."}, "notes": ["The gradients are for atoms at rest. Vzz is the tensor's principal value of largest size. A coupling is the size of eQVzz/h, for the isotope's tabulated quadrupole moment Q (Stone, IAEA, INDC(NDS)-0833, 2021). A site's number counts its element's sites in the structure's order. The gradients are calculated with harder PAW data than usual, which can change the gradients at elements other than U by about a tenth.", "Spin–orbit coupling is left out, which can move the gradients at and beside U. In our tests it moved some heavy elements' by next to nothing, and Bi's in Bi₂Se₃ by over half.", "The remaining notes are on the crystal's structure and ground state.", "Where empty 5f levels set the gap, that in r²SCAN can be far narrower than a hybrid functional's, and we haven't tested it against measurement.", "With spin–orbit coupling a gap in r²SCAN is usually too narrow, so it needn't be nearer the real one than the gap without."], "caution": "Some of these results are doubtful; see the notes after them.", "structure": {"cell": {"a": 5.568, "b": 6.671, "c": 11.058, "alpha": 103.59, "beta": 93.37, "gamma": 110.81}, "sites": [["Ca", "2i", 0.1712, 0.2474, 0.4368], ["U", "2i", 0.3332, 0.7391, 0.8317], ["Se", "2i", 0.1836, 0.1864, 0.8734], ["Se", "2i", 0.2373, 0.7047, 0.3521], ["O", "2i", 0.0527, 0.6503, 0.9055], ["O", "2i", 0.0572, 0.5184, 0.6489], ["O", "2i", 0.1725, 0.9798, 0.7456], ["O", "2i", 0.1779, 0.9031, 0.4558], ["O", "2i", 0.389, 0.4174, 0.8406], ["O", "2i", 0.3905, 0.1781, 0.2503], ["O", "2i", 0.3877, 0.1265, 0.9701], ["O", "2i", 0.4281, 0.6234, 0.4353]], "relaxed_in": "r²SCAN", "starting_structure": "a calculated one from the Materials Project"}, "values": {"sites": {"Ca": {"Vzz_1e21_V_per_m2": -2.4, "asymmetry": 0.94, "isotope": "43Ca", "quadrupole_coupling_size_MHz": 2.37, "highest_NQR_line_MHz": 0.46}, "U": {"Vzz_1e21_V_per_m2": 87.5, "asymmetry": 0.17, "Vzz_axis": "towards a neighbouring O"}, "Se1": {"Vzz_1e21_V_per_m2": -34.8, "asymmetry": 0.18}, "Se2": {"Vzz_1e21_V_per_m2": -36.2, "asymmetry": 0.36}, "O1": {"Vzz_1e21_V_per_m2": 0.67, "asymmetry": 0.95, "isotope": "17O", "quadrupole_coupling_size_MHz": 0.417, "highest_NQR_line_MHz": 0.111}, "O2": {"Vzz_1e21_V_per_m2": 11.8, "asymmetry": 0.06, "isotope": "17O", "quadrupole_coupling_size_MHz": 7.28, "highest_NQR_line_MHz": 2.18}, "O3": {"Vzz_1e21_V_per_m2": 12.9, "asymmetry": 0.34, "isotope": "17O", "quadrupole_coupling_size_MHz": 8.0, "highest_NQR_line_MHz": 2.35}, "O4": {"Vzz_1e21_V_per_m2": 13.0, "asymmetry": 0.1, "isotope": "17O", "quadrupole_coupling_size_MHz": 8.06, "highest_NQR_line_MHz": 2.41}, "O5": {"Vzz_1e21_V_per_m2": 12.5, "asymmetry": 0.23, "isotope": "17O", "quadrupole_coupling_size_MHz": 7.76, "highest_NQR_line_MHz": 2.31}, "O6": {"Vzz_1e21_V_per_m2": 1.52, "asymmetry": 0.1, "isotope": "17O", "quadrupole_coupling_size_MHz": 0.939, "highest_NQR_line_MHz": 0.281}, "O7": {"Vzz_1e21_V_per_m2": 13.3, "asymmetry": 0.34, "isotope": "17O", "quadrupole_coupling_size_MHz": 8.23, "highest_NQR_line_MHz": 2.42}, "O8": {"Vzz_1e21_V_per_m2": 13.7, "asymmetry": 0.19, "isotope": "17O", "quadrupole_coupling_size_MHz": 8.47, "highest_NQR_line_MHz": 2.52}}}, "ground_state": {"method": "r²SCAN", "program": "dft", "energy_above_hull_meV_per_atom": 0, "magnetic_order": "none"}, "notes_on_the_results": {"notes": ["Where the asymmetry is near 1, Vzz's sign and axis say little."]}, "run_times": {"this_property": ["r²SCAN single point with electric field gradients (24 atoms, 120 k-points, 800 eV cutoff): 70 s on 16 vCPUs (AMD EPYC)."]}}